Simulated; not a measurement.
{"formula": "MgCrO3", "space_group": "P-1", "property": "magnetocrystalline anisotropy and orbital moments", "method": {"name": "r²SCAN with spin–orbit coupling, in the projected form, by second variation", "program": "dft", "known_error": "Our tests hardly cover such a crystal, and so don't give its error. r²SCAN has no unique form for spins that can tilt. On 60 random magnets with small cells, in the DFT code but with older PAW data and coarser k-meshes, the spin–orbit part in its multicollinear form, which we trust less, differed from the projected form's by a median of 21%, and had the other sign for 6. In the projected form, second variation came within 10% of self-consistent runs for 56 of the 58 of those that had both."}, "notes": ["These values belong to the calculated collinear order, which may well not be the real one, and another order would have others.", "An element's sites are numbered as they come in the structure.", "The remaining notes are on the crystal's structure and ground state.", "r²SCAN+U can choose the wrong magnetic order, or give one to a crystal that really has none.", "With a U, an order of the d orbitals can distort a crystal far more than it really does."], "caution": "Some of these results are doubtful; see the notes after them.", "structure": {"cell": {"a": 4.911, "b": 4.977, "c": 5.337, "alpha": 92.37, "beta": 115.64, "gamma": 118.55}, "sites": [["Mg", "2i", 0.2089, 0.3492, 0.0739], ["Cr", "2i", 0.1962, 0.836, 0.5403], ["O", "2i", 0.0171, 0.9573, 0.7344], ["O", "2i", 0.2886, 0.5684, 0.7279], ["O", "2i", 0.3152, 0.7783, 0.2581]], "relaxed_in": "r²SCAN+U (U = 1 eV on Cr)", "starting_structure": "a calculated one from the Alexandria database"}, "values": {"anisotropy_constant_MJ_per_m3": 0.073, "anisotropy_energy_meV_per_magnetic_atom": 0.022, "easy_axis": "[1 −0.79 −0.75]", "hard_axis": "[1 0.79 0.56]", "direction_is_clear_of_the_known_error": false, "spin_magnetisation_T": 0.48, "orbital_moments_μB": {"spins along [1 −0.79 −0.75]": {"Cr": -0.038}, "spins along [0.21 −0.76 1]": {"Cr": -0.035}}}, "ground_state": {"method": "r²SCAN+U", "program": "dft", "energy_above_hull_meV_per_atom": 68, "magnetic_order": "ferromagnetic", "kind_of_order_is_decided_in_this_method": false}, "notes_on_the_results": {"notes": ["These values may be far off, even in sign, since it is an insulator whose Cr has 2 of one spin's d orbitals, and none of the other's, over 80% full.", "Spin–orbit coupling is added to the collinear state by second variation. In r²SCAN the spin moments within atomic spheres are Cr 1.65, O2 −0.03 μB. This calculation leaves out the U, so its moments and gap differ from the ground state's. Without spin–orbit coupling, and on a rough k-mesh, the gap is about 0.5 eV.", "The easiest direction comes out as [1 −0.79 −0.75]. Spins along [0.21 −0.76 1] cost 0.0223 meV per magnetic atom more, and along [1 0.79 0.56], the hardest, 0.2694. The barrier between the first two is K = 0.073 MJ/m³. K is less than semilocal functionals usually miss by in an insulator, so which direction is easier isn't settled.", "In meV per magnetic atom, the energy along [0.21 −0.76 1] less that along [1 −0.79 −0.75] is made of +0.0187 from spin–orbit coupling in second variation and +0.0037 from the dipolar fields between the atoms (without a sample's shape). Half the change in each element's spin–orbit energy is Mg −0.0001, Cr +0.0158, O +0.0029. That splits what two elements cause together equally between them, and would add up to the first part if second order were exact.", "Orbital moments are means over a site's atoms, projected on orthogonalised (Löwdin) atomic orbitals, in second variation, and positive where parallel to the atom's spin.", "The anisotropy field 2|K|/M would be 0.386 T and the hardness 0.64, but no field, magnetic hardness or energy product is given as a value, since K's sign isn't settled.", "The dipolar part is summed over the spin density of the run without spin–orbit coupling. It leaves out each atom's field on itself, taking an atom to be all the points that lie nearest to it. With touching spheres as the atoms, it would be +0.0030 meV per magnetic atom, in place of +0.0037.", "In its projected form, r²SCAN sees the spin density only along the direction that is being tested, so a tilt of the spins away from that direction has no exchange field.", "The finest k-mesh has 1,440 points, with a smearing of 0.05 eV. The directions are compared by their free energies at that smearing. The PAW data and the cutoff, of 594 eV, are the defaults of the DFT code.", "The anisotropy is for 0 K, and includes the dipolar energy. We haven't tested the orbital moments against measurements. The anisotropy belongs to the distorted crystal, and can be quite different in space group R-3, with which the relaxation began.", "The remaining notes are on the crystal's structure and ground state.", "The crystal's relaxation began in space group R-3 with 10 atoms in the primitive cell, and didn't keep that symmetry.", "Learned potentials relaxed some other structures of this formula and put them higher, and DFT didn't calculate them, so one may still be lower.", "The magnetic order is undecided, since the lowest states are too close to rank with confidence.", "In our tests on oxides of tetravalent or pentavalent Cr, so narrow a gap in r²SCAN with a U was typically a quarter of HSE06's. So it may be several times too narrow, though the only one that we could set against measurement was too wide."]}, "run_times": {"this_property": ["r²SCAN single point (10 atoms, 180 k-points, spin-polarised): 22 s on 4 vCPUs (Intel Xeon).", "NumPy and SciPy, dipolar sum over the spin density: 4 s on 4 vCPUs (Intel Xeon).", "r²SCAN single point with force-theorem magnetic anisotropy, continued from the converged state (10 atoms, 180 k-points, 1,440-point k-mesh for the non-self-consistent bands, spin-polarised): 3.1 min on 4 vCPUs (Intel Xeon).", "Together these used 14 vCPU-minutes."]}}